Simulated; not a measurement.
{"formula": "NaCu2PdCl6", "space_group": "R-3", "property": "magnetic ground state among collinear orders", "method": {"name": "r²SCAN", "program": "dft", "known_error": "On oxides and halides that come out as metals without a U in our tests, it told rightly whether a magnet has a net moment or is an antiferromagnet in 25 of 44, and gave moments to 32 of 38 that have no magnetic order. Its competing phases and elements may have used any of our builds. Put on one zero, their energies agreed within 0.13 meV per atom in nine of ten, but about one magnetic run in fifty ended in another state."}, "notes": ["The moments are spins alone, and a site's is that within a sphere whose radius is about 0.4 of its atom's shortest bond.", "The polarisation is averaged over about 0.1 eV.", "r²SCAN binds monovalent Cu in halides too weakly against divalent Cu and the metal, by 0.3 to 0.5 eV for each Cu atom in our tests against measurement. So it makes the real CuCl, CuBr and CuI unstable, and halides with less Cu too stable.", "Without a U, r²SCAN can turn an insulating oxide or halide with moments into a metal.", "r²SCAN can give a metal moments that are too large, or that the real one lacks, and can choose the wrong order."], "caution": "Some of these results are doubtful; see the notes after them.", "values": {"magnetic_order": "ferromagnetic", "kind_of_order_is_decided_in_this_method": false, "net_moment_μB_per_formula_unit": 1.0, "magnetisation_T": 0.052, "site_moments_μB": {"Cu": -0.12, "Pd": 0.85, "Cl": 0.05}, "spin_polarisation_at_fermi_level_percent": 100, "whole_band_gap_of_the_insulating_spin_eV": 1.0, "list_of_orders": [{"order": "parallel spins", "energy_meV_per_magnetic_atom": 0}, {"order": "spins opposed in none of the Pd–Pd pairs at 6.47 Å and all at 7.18 Å", "energy_meV_per_magnetic_atom": 2.2}, {"order": "spins opposed in 1/3 of the Pd–Pd pairs at 6.47 Å and 1/6 at 7.18 Å", "energy_meV_per_magnetic_atom": 10.7}, {"order": "spins opposed in 2/3 of the Pd–Pd pairs at 6.47 Å and 2/3 at 7.18 Å", "energy_meV_per_magnetic_atom": 33}]}, "structure": {"cell": {"a": 6.474, "c": 18.383}, "sites": [["Na", "3a", 0, 0, 0], ["Cu", "6c", 0, 0, 0.239], ["Pd", "3b", 0, 0, 0.5], ["Cl", "18f", 0.0075, 0.3161, 0.4223]], "relaxed_in": "r²SCAN", "starting_structure": "a calculated one from the Alexandria database"}, "ground_state": {"method": "r²SCAN", "program": "dft", "energy_above_hull_meV_per_atom": 63}, "notes_on_the_results": {"notes": ["By their coarse meshes of k-points, the list's energies can be several meV off.", "The magnetic order is undecided, since the lowest states are too close to rank with confidence. One of them has opposed spins and no net moment, and the values are for another.", "This is the lowest state found from 15 collinear starts. The list's distances and energies, per Pd, are from rougher runs with fewer k-points, on the structure relaxed from parallel spins. With the full k-points, and relaxed only where that promised a gain, the best other state lies 1.9 meV per Pd higher. The list leaves out further states, from +34 up.", "The Pd ions lie on a symmetry axis and, by a rough count from the net moment, may have their d level partly filled. Uniform strains that split it led to no clearly lower state, but no run started from a Jahn–Teller distortion that alternates from ion to ion. So r²SCAN could have missed a gap that needs such a distortion, or an order of the orbitals or charges.", "It is a half-metal, with its gap in the minority spin."]}}